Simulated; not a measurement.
{"formula": "Pd4CuIn3", "space_group": "P4/mmm", "property": "relaxed structure and formation energy", "method": {"name": "r²SCAN", "program": "dft", "known_error": "On alloys and other crystals with few anions or none in our tests, it missed measured formation enthalpies by 0.05 eV per atom and volumes by 1.5% on average. Its competing phases and elements may have used any of our builds. Put on one zero, their energies agreed within 0.13 meV per atom in nine of ten, but about one magnetic run in fifty ended in another state."}, "notes": ["A learned potential took the relaxation's first steps, and DFT finished it. No distortion of lower symmetry was looked for, except any that an order of spins or orbitals brings, so the crystal may be unstable against one.", "The hull is built from a list of measured and predicted phases of these elements, in the same method. Most of those were relaxed by a learned potential and then loosely by DFT, which in a few left the potential's cell as it was.", "In our tests the cohesive energies of 22 transition metals missed by 0.4 eV per atom on average, and a compound carries its elements' errors in proportion.", "The states at the Fermi level are averaged over about 0.1 eV.", "A label such as Pd1 counts that element's sites, in the structure's order.", "The formation energy is relative to fcc Pd (ferromagnetic in r²SCAN, unlike the real metal; the moments lower that metal by about 10 meV per Pd atom), fcc Cu and tetragonal In.", "Our list of phases has no other structure of this formula, so none was compared."], "structure": {"cell": {"a": 3.227, "c": 12.555}, "sites": [["Pd", "2g", 0, 0, 0.1107], ["Pd", "2g", 0, 0, 0.3657], ["Cu", "1c", 0.5, 0.5, 0], ["In", "1d", 0.5, 0.5, 0.5], ["In", "2h", 0.5, 0.5, 0.2338]], "relaxed_in": "r²SCAN", "before_relaxation": {"source": "a calculated one from the Alexandria database", "space_group": "P4/mmm", "cell": {"a": 3.296, "c": 12.498}, "sites": [["Pd", "2g", 0, 0, 0.1121], ["Pd", "2g", 0, 0, 0.3659], ["Cu", "1c", 0.5, 0.5, 0], ["In", "1d", 0.5, 0.5, 0.5], ["In", "2h", 0.5, 0.5, 0.2343]]}}, "values": {"formation_energy_eV_per_atom": -0.474, "energy_above_hull_meV_per_atom": 38, "cohesive_energy_eV_per_atom": 3.91, "band_gap_eV": 0.0, "states_at_fermi_level_per_eV_per_atom": 0.31, "unenhanced_sommerfeld_coefficient_mJ_per_K2_per_mol_of_atoms": 0.74, "density_g_per_cm3": 10.59, "volume_Å3_per_atom": 16.34, "magnetic_order": "none", "dimensions_of_bonding": 3, "is_polar": false, "nearest_neighbours_Å": {"Pd–Cu": 2.67, "Pd–In": 2.76}, "neighbours": {"Pd1": "4 Cu at 2.67 Å, 4 In at 2.76 Å and 6 Pd (1 at 2.78, 1 at 3.20 and 4 at 3.23 Å)", "Pd2": "8 In (4 at 2.82 and 4 at 2.84 Å) and 5 Pd (1 at 3.20 and 4 at 3.23 Å)", "Cu": "8 Pd at 2.67 Å and 2 In at 2.94 Å", "In1": "8 Pd at 2.84 Å and 4 In at 3.23 Å", "In2": "8 Pd (4 at 2.76 and 4 at 2.82 Å), 1 Cu at 2.94 Å and 4 In at 3.23 Å"}, "shortest_distances_of_other_pairs_Å": {"Cu–Cu": 3.23}, "lowest_mixture_of_other_formulas": [{"formula": "Pd13In9", "space_group": "P-3m1", "share_of_atoms": 0.786, "formation_energy_eV_per_atom": -0.588, "structure_is_by_analogy": true}, {"formula": "Cu", "share_of_atoms": 0.125}, {"formula": "Pd2In3", "space_group": "P-3m1", "share_of_atoms": 0.089, "formation_energy_eV_per_atom": -0.556, "structure_is_from": "the Materials Project"}], "energy_above_that_mixture_meV_per_atom": 38}, "notes_on_the_results": {"notes": ["The relaxed crystal is itself among the listed phases, one from Alexandria.", "No lower state came from starting with parallel spins."]}, "run_times": {"relaxation_and_ground_state": ["The learned potential PET-MAD, first guess at the structure, which DFT may not use (8 atoms): 12 s on 4 vCPUs (AMD EPYC).", "r²SCAN single point, 5 runs (8 atoms): from 8 s (64 k-points, spin-polarised) to 18 s (676 k-points) on 4 vCPUs (AMD EPYC), summing to 61 s.", "r²SCAN relaxation (8 atoms, 363 k-points, 6 steps): 23 s on 4 vCPUs (AMD EPYC).", "r²SCAN relaxation (8 atoms, 676 k-points, 5 steps): 11 s on 16 vCPUs (AMD EPYC).", "r²SCAN single point with band energies (8 atoms, 324 k-points, bands at 168 k-points): 18 s on 4 vCPUs (AMD EPYC).", "Together these used 11 vCPU-minutes."]}}